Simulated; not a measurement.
{"formula": "PrVO3", "space_group": "P2_1/c", "property": "orbital make-up of the electronic states", "method": {"name": "r²SCAN+U (U = 1 eV on V), with Löwdin's projections of the states", "program": "our DFT code", "known_error": "In our tests on eleven compounds of Cr to Ni, VASP's U, which acts on other orbitals than our DFT code's, gave the d states 1 to 9 points more of the valence edge, in one made the lowest empty state another band's, and moved the d states' centre up by up to 0.4 eV and the anion's p down by up to 0.6 in the five where those were compared, while another choice of orbitals often changes a share by 10 to 60% of itself."}, "notes": ["Our DFT code projects the states on free atoms' orbitals, made orthogonal by Löwdin's method, and our own script averages over energy, so counts and shares are approximate.", "A shell's centre is the mean energy of the middle 80% of its filled states, over all its element's atoms, and its marks are the means around their 10% and 90% points. Its count includes its share of the bonds, so a formally empty shell has one too.", "What a shell has below the lowest energy that is counted, as in the 2s bands of N, O and F, is left out, so its count can be short.", "Energies are from the valence-band top, and states are counted down to −12 eV. A shell may have gaps between its marks, so its centre is a mean and needn't be a level. Weight in a distant band can pull a mark far out, and the centre too.", "The U lowers the filled states of the shell that it acts on and raises the empty ones, so these figures depend on its size.", "The shares of the highest filled and the lowest empty state are means over any states that are degenerate with them. Those within 0.3 eV can differ, since a flatter band nearby can outweigh that state.", "The rest of the states lies in shells that aren't named, such as most elements' outer s, or in no orbital, as between the atoms. Most metals' empty p shells aren't projected on, so their neighbours' counts and shares take in part of that weight.", "The d shell of Pr is wide enough to take in part of the neighbours' states, so its weight in the filled states can be too high.", "The remaining notes are on the crystal's structure and ground state.", "Pr is calculated as trivalent, with its 4f electrons held in the core, so their moment and levels are left out. Its PAW file is pslibrary's, regenerated with an added f projector that was set by agreement with VASP.", "Pr's filled 4f level can really lie above the anions' bands, and narrow the gap greatly.", "In our tests on oxides, the gap in r²SCAN with a U missed measured ones by 0.5 eV on average, and was about as often too wide as too narrow.", "r²SCAN+U can choose the wrong magnetic order, or give one to a crystal that really has none.", "With a U, an order of the d orbitals can distort a crystal far more than it really does."], "caution": "The crystal's structure or ground state is in some doubt; see the notes after the results.", "values": {"filled_shells": {"Pr 5d": {"electrons_per_atom": 1.2, "centre_eV": -4.67, "lower_mark_eV": -6.0, "upper_mark_eV": -2.7}, "V 3d": {"electrons_per_atom": 3.1, "centre_eV": -2.52, "lower_mark_eV": -5.6, "upper_mark_eV": -0.1}, "O 2p": {"electrons_per_atom": 5.0, "centre_eV": -4.19, "lower_mark_eV": -5.8, "upper_mark_eV": -2.7}}, "shares_within_0.3_eV_of_the_valence_band_top_percent": {"V 3d": 75, "O 2p": 21, "Pr 5d": 3, "the rest": 2}, "shares_within_0.3_eV_of_the_conduction_band_bottom_percent": {"V 3d": 83, "O 2p": 12, "Pr 5d": 4, "the rest": 1}, "shares_of_the_highest_filled_state_percent": {"V 3d": 74, "O 2p": 23, "Pr 5d": 2, "the rest": 1}, "shares_of_the_lowest_empty_state_percent": {"V 3d": 82, "O 2p": 10, "Pr 5d": 6, "the rest": 2}}, "structure": {"cell": {"a": 5.49, "b": 5.575, "c": 9.539, "beta": 124.44}, "sites": [["Pr", "4e", 0.238, 0.0445, 0.7487], ["V", "2a", 0, 0, 0], ["V", "2d", 0.5, 0, 0.5], ["O", "4e", 0.1603, 0.2155, 0.455], ["O", "4e", 0.2483, 0.7122, 0.4587], ["O", "4e", 0.336, 0.0194, 0.2543]], "relaxed_in": "r²SCAN+U (U = 1 eV on V)", "starting_structure": "a calculated one from the Materials Project"}, "ground_state": {"method": "r²SCAN+U", "program": "our DFT code", "energy_above_hull_meV_per_atom": 0, "magnetic_order_without_4f_moments": "antiferromagnetic"}, "notes_on_the_results": {"notes": ["The remaining notes are on the crystal's structure and ground state.", "The crystal's relaxation began in space group Pnma with 20 atoms in the primitive cell, and didn't keep that symmetry.", "The electrons with a U may settle in several states, and this is the lowest that a search found in this cell."]}, "run_times": {"this_property": ["Our DFT code, r²SCAN+U single point with density of states (40 atoms, 4×4×4 k-mesh, 448-point k-mesh for the density of states, spin-polarised): 7.2 min on 16 vCPUs (AMD EPYC)."]}}